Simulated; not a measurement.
{"formula": "K3AuBr2", "space_group": "I4/mmm", "property": "refractive index and optical absorption", "method": {"name": "r²SCAN+rVV10 by independent particles, moved to HSE06's gap, without excitons, local fields, phonons or spin–orbit coupling", "program": "dft", "known_error": "In our tests on 54 crystals with direct gaps over 1.2 eV, it missed the refractive index measured below the gap by 3% on average, while Abbe numbers were about a quarter too high, and absorption near the edge was often only half the measured."}, "notes": ["If p, d or f levels of Au form a band edge, spin–orbit coupling mixes them, which can shrink the spread between polarisations.", "The onsets share the error of HSE06's gap. In our tests on 150 semiconductors to which it gave 1 to 4 eV, HSE06 missed the measured gap by 0.3 eV on average, and was up to about 1 eV too narrow in ionic ones.", "Coordinates of k are in the reciprocal axes of the conventional cell.", "The remaining notes are on the crystal's structure and ground state.", "In our tests on compounds of Rh, Ir, Pd, Pt or Au with oxygen or a halogen, the gap in r²SCAN+rVV10 was typically 30 to 50% narrower than HSE06's, which may itself be too wide."], "caution": "Some of these results are doubtful; see the notes after them.", "structure": {"cell": {"a": 4.632, "c": 19.678}, "sites": [["K", "2a", 0, 0, 0], ["K", "4e", 0, 0, 0.3323], ["Au", "2b", 0, 0, 0.5], ["Br", "4e", 0, 0, 0.1663]], "relaxed_in": "r²SCAN+rVV10", "starting_structure": "a calculated one from the Alexandria database"}, "values": {"refractive_index_at_long_wavelengths": 1.82, "electronic_permittivity": 3.31, "refractive_index_at_589_nm": 1.9, "refractive_index_at_589_nm_by_polarisation": {"across c": 1.92, "along c": 1.87}, "birefringence_at_long_wavelengths": 0.025, "birefringence_at_589_nm": 0.047, "abbe_number": 13, "onset_of_direct_absorption_at_1_per_μm_eV": 3.6, "onset_above_band_gap_eV": 0.11, "onset_of_direct_absorption_at_10_per_μm_eV": 3.61, "direct_absorption_at_589_nm_per_μm": 0, "efficiency_of_an_ideal_solar_cell_0.5_μm_thick_by_direct_absorption_percent": 0.9}, "ground_state": {"method": "r²SCAN+rVV10", "program": "dft", "energy_above_hull_meV_per_atom": 49, "magnetic_order": "none"}, "notes_on_the_results": {"notes": ["Every transition is moved up by 0.26 eV, which makes the least direct gap 3.60 eV, as in HSE06. The band gap in HSE06 is 3.50 eV, and without phonons nothing is absorbed between the two.", "The transition across r²SCAN+rVV10's least direct gap, at the zone-boundary point k = (0.5, 0, 0.5), is allowed: its Kane energy 2|p|²/m is 3.71 eV, as a mean over polarisations (5.6 across c and 0.01 along c).", "Some polarisation reaches 1 per μm at 3.60 eV, and at 4.41 eV all of them do, a spread of 0.81 eV. By axis, it is first reached at 3.60 eV across c and 4.41 eV along c.", "Up to 11 eV, the mean ε₂, smoothed by 0.1 eV, has peaks of 5.0 at 5.0 eV, 3.0 at 8.0 eV and 3.1 at 10.6 eV.", "Spin–orbit coupling, which is left out, narrows the least direct gap by 0.07 eV, and may move the onsets by as much."]}, "run_times": {"this_property": ["HSE06 single point with band energies (6 atoms, 25 k-points, bands at 4 k-points): 9 s on 16 vCPUs (Intel Xeon).", "r²SCAN+rVV10 single point with independent-particle optics (6 atoms, 72 k-points, 67 bands, k·p interpolation between the k-points): 25 s on 4 vCPUs (Intel Xeon).", "r²SCAN+rVV10 single point with independent-particle optics (6 atoms, 72 k-points, 1 k-point for the optics, 16 empty bands): 18 s on 4 vCPUs (Intel Xeon).", "Together these used 5.3 vCPU-minutes."]}}